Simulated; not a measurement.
{"formula": "Ba2S3", "space_group": "I4_1md", "property": "Seebeck coefficient against doping and temperature", "of": {"carriers": "holes"}, "method": {"name": "Boltzmann equation at a constant relaxation time, on r²SCAN's bands with spin–orbit coupling and without rVV10", "program": "The DFT code and BoltzTraP2 26.3.1", "known_error": "In our only tests with gaps over 1 eV in r²SCAN, on three oxides and TiCoSb, whose gaps reach 2.2 eV, it fell short of all 14 measured coefficients, typically by a third. Our checks add no k-points between the lines that a note describes, so a value can occasionally be off by several times what they show, above all where many bands cross near an edge, as in a supercell."}, "notes": ["Each mass is that of one parabolic band with as many holes and the same conductivity or Seebeck coefficient.", "While one sign of carrier conducts, the coefficient depends on how the relaxation time changes with energy, and not on its length. The second set of values has scattering in proportion to the density of states, which in doped crystals missed measurements by more, nearly always falling short, and sometimes had the wrong sign.", "The highest power factor is sought among the dopings of 10¹⁷ to 10²¹ per cm³ that give the coefficient the carriers' own sign, and leave the Fermi level within 0.5 eV of the gap.", "Doping only moves the Fermi level in the static crystal's bands, which is crude at 10²¹ per cm³. Phonon drag and polarons are left out, and whether the crystal can be so doped or so heated isn't calculated.", "The remaining notes are on the crystal's structure and ground state.", "The gap in r²SCAN+rVV10 is typically 20 to 30% too narrow, by our tests."], "caution": "Some of these results are doubtful; see the notes after them.", "structure": {"cell": {"a": 5.949, "c": 16.089}, "sites": [["Ba", "4a", 0, 0, 0], ["Ba", "4a", 0, 0, 0.4003], ["S", "4a", 0, 0, 0.1978], ["S", "8b", 0, 0.3227, 0.8376]], "relaxed_in": "r²SCAN+rVV10", "starting_structure": "a calculated one from the Materials Project"}, "values": {"net_doping_per_cm3": [1e+18, 1e+19, 1e+20, 1e+21], "seebeck_coefficient_microvolt_per_K": {"300 K": [639, 441, 242, 62], "600 K": [697, 498, 300, 106], "900 K": [731, 533, 335, 139]}, "seebeck_coefficient_with_scattering_by_density_of_states_microvolt_per_K": {"300 K": [630, 431, 233, 45], "600 K": [678, 479, 280, 78], "900 K": [705, 507, 308, 105]}, "seebeck_coefficient_by_axis_microvolt_per_K": {"a": {"300 K": [639, 441, 242, 62], "600 K": [696, 498, 300, 105], "900 K": [730, 532, 334, 137]}, "c": {"300 K": [637, 438, 240, 63], "600 K": [716, 518, 321, 152], "900 K": [803, 605, 409, 237]}}, "conductivity_over_relaxation_time_1e18_per_ohm_m_s": {"300 K": [0.021, 0.21, 2.0, 17], "600 K": [0.018, 0.18, 1.7, 15], "900 K": [0.014, 0.14, 1.4, 12]}, "conductivity_over_relaxation_time_by_axis_1e18_per_ohm_m_s": {"a": {"300 K": [0.031, 0.31, 3.0, 26], "600 K": [0.026, 0.26, 2.6, 22], "900 K": [0.021, 0.21, 2.1, 17]}, "c": {"300 K": [0.00073, 0.0073, 0.071, 0.59], "600 K": [0.00064, 0.0064, 0.064, 0.58], "900 K": [0.00063, 0.0063, 0.063, 0.63]}}, "undoped_seebeck_coefficient_microvolt_per_K": {"900 K": -481}, "undoped_seebeck_coefficient_with_scattering_by_density_of_states_microvolt_per_K": {"900 K": -530}, "undoped_seebeck_coefficient_by_axis_microvolt_per_K": {"a": {"900 K": -487}, "c": {"900 K": null}}, "undoped_conductivity_over_relaxation_time_1e18_per_ohm_m_s": {"900 K": 0.00032}, "undoped_conductivity_over_relaxation_time_by_axis_1e18_per_ohm_m_s": {"a": {"900 K": 0.00047}, "c": {"900 K": null}}, "undoped_carriers_of_each_sign_per_cm3": {"900 K": 6800000000000000.0}, "fermi_level_below_the_valence_band_top_eV": {"300 K": [-0.14, -0.08, -0.02, 0.1], "600 K": [-0.32, -0.2, -0.08, 0.08], "900 K": [-0.52, -0.35, -0.16, 0.05]}, "conductivity_mass_in_electron_masses": {"300 K": [1.4, 1.4, 1.4, 1.6], "600 K": [1.6, 1.6, 1.6, 1.9], "900 K": [2.0, 2.0, 2.0, 2.4]}, "seebeck_mass_in_electron_masses": {"300 K": [3.1, 3.1, 3.0, 2.1], "600 K": [2.4, 2.4, 2.4, 1.9], "900 K": [2.1, 2.1, 2.1, 1.8]}, "highest_power_factor_over_relaxation_time_1e10_W_per_m_K2_s": {"300 K": 14, "600 K": 22, "900 K": 25}, "doping_at_that_power_factor_per_cm3": {"300 K": 2e+20, "600 K": 4e+20, "900 K": 6e+20}, "seebeck_coefficient_at_that_power_factor_microvolt_per_K": {"300 K": 174, "600 K": 182, "900 K": 187}, "gap_of_these_bands_eV": 1.84}, "ground_state": {"method": "r²SCAN+rVV10", "program": "dft", "energy_above_hull_meV_per_atom": 39, "magnetic_order": "none"}, "notes_on_the_results": {"notes": ["The bands have a gap of 1.84 eV, against a gap of 1.84 eV without spin–orbit coupling.", "Within 0.3 eV of their top, the valence bands have maxima at the zone-boundary point k = (0.5, 0, 0.5) (2 valleys), at Γ (one valley, 0.27 eV lower) and at the zone-boundary point k = (0, 0, 1) (one valley, 0.28 eV lower). Here k is in the reciprocal axes of the conventional cell. Valleys with a barrier of under 15 meV between them count as one. Where two bands cross, the interpolation can make the crossing look like a valley.", "The sums count the calculated bands' states within 1.2 eV of the band edges, with BoltzTraP2's limit on the Fermi function's argument (fd._FD_XMAX) set to 60. For the second set, our script finds the mean squared velocity at each energy in bins of 0.005 meV, on up to eight randomly shifted k-meshes.", "BoltzTraP2 interpolated the bands from 448 k-points that symmetry leaves distinct, and misses further points near the edges by about 1 meV. The crystal's lattice planes lie up to 8.0 Å apart, so each k-point near a band edge was put on a line of 12 across the zone, at right angles to those planes. As a check, the sums were repeated with lines of half as many, and with a Fourier series that is smoother from one line to the next, each time with other random shifts. That changes the given tables of Seebeck coefficients and conductivities by 2% or less, with a coefficient's size taken as at least 86 μV/K and at most 500. Any that it changes by over 5%, or doesn't give, is null, as is an axis's coefficient wherever its conductivity is. So is any mass or power factor that rests on one, or itself changes by over 10%, or whose best doping isn't settled.", "The undoped values hang on the gap, and the coefficient above all on the assumption that electrons and holes have the same relaxation time. At 900 K they hold only for a perfect crystal, since a real one's defects can outnumber so few carriers. At 300 and 600 K so few carriers cross the gap that they aren't given.", "The values without an axis are for grains of all orientations side by side. It can conduct under 5% as well along c as it does at best, so the coefficient there is of little use."]}, "run_times": {"this_property": ["r²SCAN single point, 2 runs (10 atoms): 10 s (32 k-points) and 14 s (147 k-points) on 4 vCPUs (AMD EPYC).", "r²SCAN single point with band energies, 3 runs (10 atoms, 32 k-points): from 14 s (bands at 10 k-points) to 24 s (bands at 40 k-points) on 4 vCPUs (AMD EPYC), summing to 61 s.", "r²SCAN+SOC single point with band energies, 3 runs (10 atoms, 32 k-points): from 16 s (bands at 20 k-points) to 84 s (bands at 236 k-points) on 16 vCPUs (AMD EPYC), summing to 2.3 min.", "r²SCAN+SOC single point with band energies (10 atoms, 32 k-points, bands at 123 k-points): 3.0 min on 4 vCPUs (Intel Xeon).", "BoltzTraP2, band interpolation and Boltzmann transport, 3 runs (10 atoms, 22 bands): from 39 s (363 irreducible k-points) to 45 s (448 irreducible k-points) on 4 vCPUs (AMD EPYC), summing to 2.0 min.", "BoltzTraP2, band interpolation and search for valleys (10 atoms, 22 bands, 331 irreducible k-points): 4 s on 4 vCPUs (AMD EPYC).", "Together these used 64 vCPU-minutes."]}}